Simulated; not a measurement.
{"formula": "La2MgIr4Ga3", "space_group": "P-4m2", "property": "Bader charges", "method": {"name": "r²SCAN, with Bader's analysis of the density", "program": "our DFT code", "known_error": "In our tests on over 100 crystals, our DFT code's and VASP's mean charges of an element differed by 0.01 e in the median, and by about 0.3 e at most, in perchlorates, where our DFT code's match a calculation with all the electrons."}, "notes": ["Sites are numbered by element in the order of the structure's list, and are given only where an element's atoms differ by 0.05 e or more.", "A Bader charge is not an oxidation state: in a salt it's usually smaller, and in an alloy it also counts how the atoms share the space.", "Our own script averages the atoms' charges, and gives any maximum of the density on a bond between two like atoms of a non-metal or metalloid to those atoms.", "Electrons between the atoms, as in an electride, count as an atom's unless the density has a maximum there.", "The values leave out spin–orbit coupling."], "structure": {"cell": {"a": 4.265, "c": 10.544}, "sites": [["La", "2g", 0, 0.5, 0.2627], ["Mg", "1a", 0, 0, 0], ["Ir", "1c", 0.5, 0.5, 0.5], ["Ir", "1d", 0, 0, 0.5], ["Ir", "2g", 0, 0.5, 0.8587], ["Ga", "1b", 0.5, 0.5, 0], ["Ga", "2g", 0, 0.5, 0.6207]], "relaxed_in": "r²SCAN", "starting_structure": "a calculated one from the Alexandria database"}, "values": {"mean_charges_e": {"La": 1.65, "Mg": 1.54, "Ir": -1.47, "Ga": 0.35}, "charges_of_unlike_sites_e": {"Ir1": -1.03, "Ir2": -1.03, "Ir3": -1.92, "Ga1": 0.22, "Ga2": 0.42}, "mean_basin_volumes_Å3": {"La": 20.8, "Mg": 5.8, "Ir": 25.6, "Ga": 14.0}}, "ground_state": {"method": "r²SCAN", "program": "our DFT code", "energy_above_hull_meV_per_atom": 0, "magnetic_order": "none"}, "run_times": {"this_property": ["Our DFT code, r²SCAN single point with Bader charges (10 atoms, 432 k-points): 47 s on 4 vCPUs (AMD EPYC)."]}}